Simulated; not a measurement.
{"formula": "Ba4YPt3O12", "space_group": "C2/m", "property": "surface energy and work function", "of": {"face": "(0 1 0)", "termination": "2 O, with 2 O at 0.11 Å and Ba4YPt3O4 at 1.41 Å beneath it as cut"}, "method": {"name": "r²SCAN on a slab", "program": "dft", "known_error": "In our r²SCAN tests on four faces of Fe and Ni, work functions were 0.25 to 1.0 eV too low, and Fe's mean surface energy matched measurement; other magnets' are untested."}, "notes": ["The slab was started in the crystal's magnetic order, and no other was tried at the face.", "The surface stress is rough: in our test on one face of a metal, it went from 0.8 to 1.9 N/m with the mesh and the thickness.", "The cut parts a slightly buckled plane of atoms, and a face that ends in the whole plane can have very different values.", "The cut breaks 23.2 Ba–O (2.83 to 3.08 Å) and 3.9 Y–O (2.20 Å) bonds per nm², besides 3.9 Ba–O (3.49 Å) contacts, for the two new faces together.", "The slab is bare and stoichiometric. A learned potential (PET-OMat) chose its cut and starting positions, from which r²SCAN relaxed it. A reconstruction may have been missed, and no other thickness was tried.", "The values leave out spin–orbit coupling.", "The remaining notes are on the crystal's structure and ground state.", "Without a U, r²SCAN can turn an insulating oxide or halide with moments into a metal.", "r²SCAN can give a metal moments that are too large, or that the real one lacks, and can choose the wrong order."], "caution": "Some of these results are doubtful; see the notes after them.", "values": {"surface_energy_J_per_m2": 1.06, "work_function_eV": null, "tensile_surface_stress_averaged_over_directions_N_per_m": -0.3, "outer_atoms_move_out_from_slab_middle_A": {"O": -0.21}}, "structure": {"cell": {"a": 10.168, "b": 5.848, "c": 11.058, "beta": 113.29}, "sites": [["Ba", "4i", 0.1308, 0, 0.3726], ["Ba", "4i", 0.2759, 0, 0.8643], ["Y", "2a", 0, 0, 0], ["Pt", "2d", 0, 0.5, 0.5], ["Pt", "4i", 0.4314, 0, 0.2336], ["O", "4i", 0.2361, 0, 0.0958], ["O", "4i", 0.3768, 0, 0.6061], ["O", "8j", 0.0101, 0.2581, 0.8594], ["O", "8j", 0.1128, 0.2773, 0.6452]], "relaxed_in": "r²SCAN", "starting_structure": "a guess, made by putting other elements into another crystal's structure, and relaxing or resizing it with learned potentials", "slab": {"atoms": 80, "thickness_A": 11.7, "surface_cell": {"a": 10.17, "b": 11.06, "gamma": 113.3}}}, "ground_state": {"method": "r²SCAN", "program": "dft", "energy_above_hull_meV_per_atom": 7, "magnetic_order": "ferromagnetic", "kind_of_order_is_decided_in_this_method": false}, "notes_on_the_results": {"notes": ["The crystal has next to no gap, but the slab has one of 0.50 eV, and its Fermi level is taken at the middle of that. So its levels are unreliable, and aren't given as values.", "By its gap, even the slab's middle seems to have lost the crystal's carriers. So the surface energy and stress may depend on the slab's thickness, and needn't be a thick crystal's.", "Another cut of this face gives 1.22 J/m².", "The remaining notes are on the crystal's structure and ground state.", "The magnetic order is undecided, since a rougher run with opposed spins, which are slight within the atomic spheres, ended near or below parallel spins and wasn't followed up.", "The ground state's Fermi level lies about 0.2 eV below a gap of about 2.3 eV, with 1 hole between them for every 20 atoms. A functional without exact exchange, or a high symmetry, can spread out a carrier that the real crystal traps."]}, "run_times": {"this_property": ["The learned potential PET-OMat, first guess at the structure, which DFT may not use (20 atoms): 10 s on 4 vCPUs (AMD EPYC).", "The learned potential PET-OMat, screening and relaxations of candidate slabs, 4 runs: from 85 s (at most 96 atoms, 1 face) to 7.9 min (at most 96 atoms, 15 faces) on 16 vCPUs (AMD EPYC), summing to 16 min.", "r²SCAN relaxation in a fixed cell, 4 runs (spin-polarised, cell with vacuum): from 4.3 min (80 atoms, 16 k-points, 6 steps) to 18 min (60 atoms, 28 k-points, 7 steps) on 16 vCPUs, summing to 33 min.", "r²SCAN single point, 10 runs (spin-polarised): from 2.6 min (20 atoms, 700 k-points) to 17 min (60 atoms, 60 k-points, cell with vacuum) on 16 vCPUs, summing to 67 min.", "r²SCAN single point with band energies (80 atoms, 30 k-points, bands at 14 k-points, spin-polarised, cell with vacuum): 6.3 min on 16 vCPUs (AMD EPYC).", "Together these used 33 vCPU-hours.", "These runs were for 4 cuts of its faces together."]}}